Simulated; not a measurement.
{"formula": "RbCrP2SeS6", "space_group": "C2", "property": "band gap", "method": {"name": "HSE06, without phonons or spin–orbit coupling", "program": "dft", "known_error": "In our tests on 44 magnetic insulators of 3d metals, HSE06 missed the measured gap, mostly an edge of absorption, by 0.7 eV on average, and was usually too wide."}, "notes": ["Whether the gap is direct is judged in the zone of the magnetic cell, which is twice as large as the crystal's primitive cell and folds its bands.", "HSE06 can open a false gap in a magnetic chalcogenide, pnictide or intermetallic compound of V, Cr, Fe, Co or Ni that is really a metal, or make a real gap far too wide: in one of our tests three times the measured one.", "Excitations within a partly filled d shell can absorb light far below this gap.", "The remaining notes are on the crystal's structure and ground state.", "r²SCAN+rVV10 can choose the wrong magnetic order, or give one to a crystal that really has none."], "structure": {"cell": {"a": 8.735, "b": 9.525, "c": 6.526, "beta": 97.03}, "sites": [["Rb", "2a", 0, 0, 0], ["Cr", "2b", 0, 0.6174, 0.5], ["P", "4c", 0.206, 0.2689, 0.5805], ["Se", "2b", 0, 0.122, 0.5], ["S", "4c", 0.1436, 0.444, 0.7221], ["S", "4c", 0.1556, 0.6465, 0.2207], ["S", "4c", 0.1787, 0.7893, 0.6683]], "relaxed_in": "r²SCAN+rVV10", "starting_structure": "a calculated one from the Open Quantum Materials Database"}, "values": {"band_gap_eV": 3.07, "gap_type": "indirect", "least_direct_gap_eV": 3.1}, "ground_state": {"method": "r²SCAN+rVV10", "program": "dft", "energy_above_hull_meV_per_atom": 1, "band_gap_eV": 2.13, "magnetic_order": "antiferromagnetic"}, "run_times": {"this_property": ["HSE06 single point with band energies (22 atoms, 16 k-points, bands at 4 k-points, spin-polarised): 52 s on 16 vCPUs (AMD EPYC)."]}}